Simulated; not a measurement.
{"formula": "Li2CrO4", "space_group": "R-3", "property": "relaxed structure and formation energy", "method": {"name": "r²SCAN", "program": "dft", "known_error": "On oxides and halides in our tests, it missed measured formation enthalpies by 0.07 eV per atom and volumes by 1% on average. Its competing phases and elements may have used any of our builds. Put on one zero, their energies agreed within 0.13 meV per atom in nine of ten, but about one magnetic run in fifty ended in another state."}, "notes": ["A learned potential took the relaxation's first steps, and DFT finished it. No distortion of lower symmetry was looked for, except any that an order of spins or orbitals brings, so the crystal may be unstable against one.", "The hull is built from a list of measured and predicted phases of these elements, in the same method. Most of those were relaxed by a learned potential and then loosely by DFT, which in a few left the potential's cell as it was.", "In our tests the cohesive energies of 22 transition metals missed by 0.4 eV per atom on average, and a compound carries its elements' errors in proportion.", "A label such as Li1 counts that element's sites, in the structure's order.", "The formation energy is relative to bcc Li, antiferromagnetic bcc Cr and O₂ molecules.", "In a chromate or an alkali metal's vanadate, the gap in r²SCAN can be too wide, as four were by 15 to 23% in our tests."], "structure": {"cell": {"a": 13.947, "c": 9.311}, "sites": [["Li", "18f", 0.0164, 0.2086, 0.0853], ["Li", "18f", 0.0183, 0.2127, 0.4173], ["Cr", "18f", 0.0135, 0.2104, 0.7503], ["O", "18f", 0.0044, 0.3231, 0.751], ["O", "18f", 0.0767, 0.2056, 0.8963], ["O", "18f", 0.0806, 0.2088, 0.6062], ["O", "18f", 0.1035, 0.216, 0.2516]], "relaxed_in": "r²SCAN", "before_relaxation": {"source": "a measured one from the Crystallography Open Database", "space_group": "R-3", "cell": {"a": 14.005, "c": 9.405}, "sites": [["Li", "18f", 0.0184, 0.2086, 0.0863], ["Li", "18f", 0.0198, 0.2126, 0.4189], ["Cr", "18f", 0.0169, 0.2104, 0.7535], ["O", "18f", 0.0057, 0.3243, 0.7523], ["O", "18f", 0.0757, 0.204, 0.897], ["O", "18f", 0.0822, 0.2094, 0.6072], ["O", "18f", 0.1049, 0.2177, 0.2521]]}}, "values": {"formation_energy_eV_per_atom": -2.142, "energy_above_hull_meV_per_atom": 0, "cohesive_energy_eV_per_atom": 4.71, "band_gap_eV": 3.22, "gap_is_direct": false, "least_direct_gap_eV": 3.25, "density_g_per_cm3": 2.47, "volume_Å3_per_atom": 12.45, "magnetic_order": "none", "dimensions_of_bonding": 3, "is_polar": false, "nearest_neighbours_Å": {"Cr–O": 1.64, "Li–O": 1.93}, "neighbours": {"Li1 and Li2": "4 O at 1.93 to 1.97 Å [LiO₄ tetrahedron, angles 104 to 117°]", "Cr": "4 O at 1.64 Å [CrO₄ tetrahedron]", "O1, O2, O3 and O4": "1 Cr at 1.64 Å and 2 Li at 1.93 to 1.97 Å"}, "shortest_distances_of_other_pairs_Å": {"Li–Li": 3.09, "Li–Cr": 3.1}, "lowest_mixture_of_other_formulas": [{"formula": "Li3CrO4", "space_group": "Pmn2_1", "share_of_atoms": 0.571, "formation_energy_eV_per_atom": -2.207, "structure_is_from": "the Materials Project"}, {"formula": "Li2Cr2O7", "space_group": "C2/c", "share_of_atoms": 0.393, "formation_energy_eV_per_atom": -1.984, "structure_is_from": "the Materials Project"}, {"formula": "O2", "space_group": "C2/m", "share_of_atoms": 0.036, "formation_energy_eV_per_atom": -0.028, "structure_is_from": "the Materials Project"}], "energy_above_that_mixture_meV_per_atom": -101}, "measured": ["Measured at an unlisted temperature: a = 14.005 Å and c = 9.405 Å (Brown and Faggiani, Acta Crystallographica B 31, 2364, 1975; COD 2106660). The relaxed volume is 1.8% smaller. In the measured cell, the relaxed fractional coordinates put every atom within 0.06 Å of its measured place.", "Measured: density 2.426 g/cm³ (phenacite structure).", "Measured: formation enthalpy -1389 kJ/mol (298.15 K, National Bureau of Standards evaluation of thermochemical measurements).", "Measured: formation enthalpy -331.9 kcal/mol, or -2.056 eV/atom (298 K).", "Measured: volume 12.68 Å³/atom (diffraction)."], "notes_on_the_results": {"notes": ["Through its 4 O, each Li shares corners with 4 Li (Li–O–Li 106 to 112°) and 4 Cr. Through its 4 O, Cr shares corners with 8 Li.", "Another structure of this formula, one from the Materials Project in space group Pmn2_1, lies 20 meV per atom above the crystal.", "The relaxed crystal is itself among the listed phases, one from the Materials Project, and the Materials Project or the COD lists a sample in its space group.", "No moments survive from a start with parallel spins.", "The band gap is indirect, from a point near k = (0, 0, 0.37) to the zone-boundary point k = (0.5, 0, 0.5). At their nearest, the two edges' k-points lie 0.28 Å⁻¹ apart. The least direct gap lies at a point near k = (0.18, 0.1, 0.43). Here k is in the reciprocal axes of the conventional cell."]}, "run_times": {"relaxation_and_ground_state": ["The learned potential PET-OMat, first guess at the structure, which DFT may not use (42 atoms): 9 s on 4 vCPUs (AMD EPYC).", "r²SCAN single point, 2 runs (42 atoms): 13 s (100 k-points) and 14 s (3×3×3 k-mesh, spin-polarised) on 16 vCPUs (AMD EPYC).", "r²SCAN relaxation (42 atoms, 3×3×3 k-mesh, 6 steps): 12 s on 16 vCPUs (AMD EPYC).", "r²SCAN single point with band energies, 3 runs (42 atoms, 3×3×3 k-mesh): from 15 s (bands at 19 k-points) to 18 s (bands at 51 k-points) on 16 vCPUs (AMD EPYC), summing to 50 s.", "Together these used 24 vCPU-minutes."]}}